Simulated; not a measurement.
{"formula": "BaAuGa", "space_group": "P-6m2", "property": "magnetic moments under pressure", "method": {"name": "r²SCAN, from cells of slightly less and more volume with the shape and atoms relaxed, at 0 K", "program": "dft", "known_error": "In our tests of r²SCAN on three strongly magnetic metals, the net moment's fall with pressure was within 12% of the measured one in two of them, but three times too small in YFe₂, and in 29 crystals whose d ln m/d ln V was 1 or more, another meta-GGA found no magnetic order in half, and typically differed by a factor of two in the rest."}, "notes": ["The values leave out spin–orbit coupling."], "caution": "The crystal's structure or ground state is in some doubt; see the notes after the results.", "values": {"log_moment_slope_with_log_volume": 1.75, "hydrostatic_bulk_modulus_GPa": 45.5}, "structure": {"cell": {"a": 4.609, "c": 4.616}, "sites": [["Ba", "1a", 0, 0, 0], ["Au", "1d", "1/3", "2/3", 0.5], ["Ga", "1f", "2/3", "1/3", 0.5]], "relaxed_in": "r²SCAN", "starting_structure": "a calculated one from the Alexandria database"}, "ground_state": {"method": "r²SCAN", "program": "dft", "energy_above_hull_meV_per_atom": 63, "magnetic_order": "antiferromagnetic"}, "notes_on_the_results": {"notes": ["With 2% less and more volume (steps of 0.02 in ln V), and the shape and atoms relaxed, in the same magnetic order, the pressure changes by +0.95 and −0.88 GPa, which is a bulk modulus of 45.5 GPa. Each 1% of volume changes a by 0.20% and c by 0.60%.", "The integral of the spin density's size, which is 0.16 μB per atom, changes by −3.93% when squeezed and by +3.06% when stretched, so d ln m/d ln V is 1.75.", "The remaining notes are on the crystal's structure and ground state.", "The crystal lies 63 meV per atom above another structure of this formula, one from OQMD in space group P2_13.", "Only some starts reach its moments, and DFT often gives such a metal moments that the real one lacks, so this one's may not be real.", "In its magnetic order, a distortion strains the crystal by up to 0.2%, which is averaged out in the structure that is given."]}, "run_times": {"this_property": ["r²SCAN relaxation in a fixed cell, 8 runs (6 atoms, 540 k-points, spin-polarised): from 14 s (1 step) to 47 s (4 steps) on 16 vCPUs, summing to 4.4 min."]}}